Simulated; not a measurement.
{"formula": "Ag2GeO2F2", "space_group": "C2/m", "property": "orbital make-up of the electronic states", "method": {"name": "r²SCAN, with Löwdin's projections of the states", "program": "our DFT code", "known_error": "In our tests on 61 crystals, our DFT code and VASP agreed within 0.05 eV on a centre and 1 point on a share nine times in ten, but another choice of orbitals often changes a share by 10 to 60% of itself, and typically moves a centre by 0.1 eV, or by 0.3 for an early metal's d and 0.7 for a metal's p."}, "notes": ["Our DFT code projects the states on free atoms' orbitals, made orthogonal by Löwdin's method, and our own script averages over energy, so counts and shares are approximate.", "A shell's centre is the mean energy of the middle 80% of its filled states, over all its element's atoms, and its marks are the means around their 10% and 90% points. Its count includes its share of the bonds, so a formally empty shell has one too.", "What a shell has below the lowest energy that is counted, as in the 2s bands of N, O and F, is left out, so its count can be short.", "Energies are from the valence-band top, and states are counted down to −12 eV, or −17 for Ge 4s. A shell may have gaps between its marks, so its centre is a mean and needn't be a level. Weight in a distant band can pull a mark far out, and the centre too.", "The shares of the highest filled and the lowest empty state are means over any states that are degenerate with them. Those within 0.3 eV can differ, since a flatter band nearby can outweigh that state.", "The remaining notes are on the crystal's structure and ground state.", "r²SCAN puts Cu's and Ag's filled d levels too high, so such a compound's gap is typically 0.8 to 1.5 eV too narrow, and can close."], "caution": "Some of these results are doubtful; see the notes after them.", "structure": {"cell": {"a": 10.661, "b": 2.803, "c": 6.484, "beta": 118.59}, "sites": [["Ag", "4i", 0.1542, 0, 0.6872], ["Ge", "2a", 0, 0, 0], ["O", "4i", 0.3996, 0, 0.0495], ["F", "4i", 0.1359, 0, 0.3203]], "relaxed_in": "r²SCAN", "starting_structure": "a calculated one from the Alexandria database"}, "values": {"filled_shells": {"Ag 4d": {"electrons_per_atom": 9.9, "centre_eV": -1.64, "lower_mark_eV": -3.4, "upper_mark_eV": -0.5}, "Ge 4s": {"electrons_per_atom": 0.6, "centre_eV": -7.98, "lower_mark_eV": -9.0, "upper_mark_eV": -4.7}, "Ge 4p": {"electrons_per_atom": 0.9, "centre_eV": -5.09, "lower_mark_eV": -6.3, "upper_mark_eV": -2.1}, "O 2p": {"electrons_per_atom": 5.0, "centre_eV": -2.87, "lower_mark_eV": -6.2, "upper_mark_eV": -0.4}, "F 2p": {"electrons_per_atom": 5.6, "centre_eV": -4.15, "lower_mark_eV": -6.3, "upper_mark_eV": -1.8}}, "shares_within_0.3_eV_of_the_valence_band_top_percent": {"Ag 4d": 53, "O 2p": 40, "F 2p": 5, "the rest": 2}, "shares_within_0.3_eV_of_the_conduction_band_bottom_percent": {"Ag 4d": 11, "Ge 4s": 6, "O 2p": 5, "F 2p": 2, "the rest": 77}, "shares_of_the_highest_filled_state_percent": {"Ag 4d": 52, "O 2p": 44, "F 2p": 4, "the rest": 1}, "shares_of_the_lowest_empty_state_percent": {"Ag 4d": 11, "Ge 4s": 6, "O 2p": 2, "the rest": 80}}, "ground_state": {"method": "r²SCAN", "program": "our DFT code", "energy_above_hull_meV_per_atom": 32, "magnetic_order": "none"}, "notes_on_the_results": {"notes": ["The rest of the states lies in shells that aren't named, such as most elements' outer s, or in no orbital, as between the atoms. At the conduction-band bottom it is so large that the named shells are a poor description. Most metals' empty p shells aren't projected on, so their neighbours' counts and shares take in part of that weight."]}, "run_times": {"this_property": ["Our DFT code, r²SCAN single point with density of states (7 atoms, 10×10×10 k-mesh, 22×22×22 k-mesh for the density of states): 45 s on 16 vCPUs (AMD EPYC)."]}}